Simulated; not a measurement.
{"formula": "Ba3Sr3Sb2N2", "space_group": "P6_3/mmc", "property": "point defect", "of": {"defect": "N vacancy"}, "method": {"name": "r²SCAN+rVV10 supercell at one k-point, searched from several starting structures in PBEsol, relaxed in VASP, given its energies by single points in our DFT code, corrected for its size, and set against HSE06's band edges", "program": "VASP 6.6.1 for the supercells' structures, with our DFT code for their energies, our DFT code for the band edges and the permittivity, and pydefect 0.10.1 for the correction", "known_error": "Seven anion vacancies' levels were 0.6 eV from measured ones on average; formation energies were 0.5 eV off for Schottky and Frenkel pairs, nearly all in halides, and a like calculation of neutral oxygen vacancies was 0.8 eV off. All those tests but the oxygen vacancies' had VASP's energies for the supercells, and not our DFT code's. The cells weren't relaxed again in our DFT code, which would usually change the energies only slightly. A capture's relaxation and emission peak are more sensitive to that."}, "notes": ["Charges from +3 to +1 were calculated, in a supercell of 60 atoms whose images lie 12.6 Å apart. There, at one mean-value k-point, away from Γ, VASP relaxed five defect structures with PBEsol, and then, with r²SCAN+rVV10, the best at each charge that the defect held. A relaxation stops, often at its first step in the second functional, once it is predicted to gain under 4 meV more in the first or 8 meV in the second, and that gain is counted. One that runs out of steps may have up to 50 meV left. The size correction (after Kumagai and Oba) uses a static permittivity of 28 to 36 by axis.", "The remaining notes are on the crystal's structure and ground state.", "Without spin–orbit coupling, a narrow gap in r²SCAN+rVV10 of a compound of Sb, Te, Hg or Tl can be too wide as well as too narrow."], "caution": "Some of these results are doubtful; see the notes after them.", "values": {"host_band_gap_eV": 1.34, "stable_charges": [3, 2, 1, 0], "further_charges_may_be_stable": true, "transition_levels": [{"charges": "+3/+2", "above_valence_band_eV": 0.11, "below_conduction_band_eV": 1.24}, {"charges": "+2/+1", "above_valence_band_eV": 1.16, "below_conduction_band_eV": 0.18}, {"charges": "+1/0", "above_valence_band_eV": null, "below_conduction_band_eV": null}], "formation_energy_with_fermi_level_at_valence_band_top_eV": {"+3": -1.84, "+2": -1.73, "+1": -0.57, "0": null}, "formation_energy_with_fermi_level_in_mid_gap_eV": -0.39, "growth_for_these_energies": {"favours_the_defect": "most", "chemical_potentials_from_elements_at_0_K_eV": {"N": -2.28}, "in_equilibrium_with": ["the phases into which the crystal would decompose, in its place", "solid Ba₃SbN from the Materials Project", "solid Sr₃SbN from the Materials Project", "solid Ba₅Sb₃ from the Materials Project", "solid Ba₁₃Sr₂ from Alexandria"]}, "opposite_growth": {"chemical_potentials_from_elements_at_0_K_eV": {"N": -1.03}, "in_equilibrium_with": ["the phases into which the crystal would decompose, in its place", "N₂ gas at 1000 K and 1 bar"], "adds_to_formation_energy_eV": 1.25}, "unpaired_electrons": {"+3": 0, "+2": 1, "+1": 0}, "capture_of_a_carrier": {"charge_before": 1, "captures": "hole", "zero_phonon_line_eV": 1.16, "relaxation_energy_eV": 0.21, "mean_phonon_energy_meV": 27, "huang_rhys_factor": null, "classical_barrier_to_nonradiative_capture_eV": null, "emission_peak_if_radiative_eV": 0.95, "emission_width_at_300_K_eV": 0.26}}, "structure": {"cell": {"a": 7.428, "c": 12.553}, "sites": [["Ba", "6h", 0.8277, 0.6554, 0.25], ["Sr", "6g", 0.5, 0, 0], ["Sb", "2a", 0, 0, 0], ["Sb", "2c", "1/3", "2/3", 0.25], ["N", "4f", "1/3", "2/3", 0.6147]], "relaxed_in": "r²SCAN+rVV10", "starting_structure": "a calculated one from the Materials Project"}, "ground_state": {"method": "r²SCAN+rVV10", "program": "our DFT code", "energy_above_hull_meV_per_atom": 12, "magnetic_order": "none"}, "notes_on_the_results": {"notes": ["Aligned by the mean electrostatic potential, HSE06's valence-band top lies 0.32 eV below r²SCAN+rVV10's, and its conduction-band bottom 0.14 eV above r²SCAN+rVV10's, whose gap is 0.88 eV with the supercell's settings. These values leave out spin–orbit coupling, which narrows the ground state's gap by 0.06 eV. Unless it is said below, a deep level stays put while those edges move, so its depth changes by that edge's shift.", "The formation energies and levels are from single points in our DFT code with r²SCAN+rVV10, at the same k-point, on the structures that VASP relaxed: the perfect cell's and the defect's at charges of +3, +2 and +1. The elements' energies are our DFT code's too, as the chemical potentials are. The structures, the spins, the orbitals that decide which states count, the band masses and the relaxation that follows a capture are VASP's. So are r²SCAN's own gap and band edges above.", "The level (+1/0) isn't settled: at a charge of 0, its electron might trap itself in so polar a crystal, and no distortion that would trap it was calculated. It isn't known whether the defect can turn negative.", "At a charge of +3, its 3 nearest Sr (at first 2.58 Å away) move about 0.2 Å outwards, and its 3 nearest Ba (at first 2.68 Å away) move about 0.3 Å outwards. At a charge of +2, with one unpaired electron and 73% of the atoms' spin on three Ba, three Sr and one N, its 3 nearest Sr (at first 2.58 Å away) move about 0.15 Å outwards, and its 3 nearest Ba (at first 2.68 Å away) move about 0.25 Å outwards. At a charge of +1, its 3 nearest Sr (at first 2.58 Å away) move about 0.1 Å outwards, and its 3 nearest Ba (at first 2.68 Å away) move about 0.2 Å outwards.", "These energies put the crystal 12 meV per atom above its competing phases of other formulas, which is within the functional's error, so it is taken as level with them, which narrows the chemical potentials' range or fixes them.", "At a charge of +1 the defect can capture a hole from the valence-band top, which frees 1.16 eV. The atoms then move, by 2.1 amu^½ Å in mass-weighted distance, and give 0.21 eV to phonons, so the emission peaks at 0.95 eV. Of that relaxation, 0.11 eV is the correction for the cell's size, mostly for the ions' polarisation beyond it. The motion and its forces are only those within the cell. By the forces that set off that motion, the phonons' mean energy is 27 meV. That makes the band 0.18 eV wide at half its height in the cold, and 0.26 eV at 300 K. The classical barrier to capture and the Huang–Rhys factor are too sensitive to the small forces that were left on the initial structure to be given. Any error in HSE06's gap passes into these energies. Stiff modes rule the phonons' mean energy, so a Huang–Rhys factor made from it would be a lower bound. In our tests in GaN, this method's emission peaks were 0.15 to 0.9 eV too low.", "That near the valence-band top, and at so high a charge, (+3/+2) may not lie in the gap at all, given the error of the correction for the cell's size.", "These further numbers aren't settled. With a calculated band mass of 0.46 free-electron masses, a hydrogen-like model would bind the electron at a charge of 0 by under 0.01 eV.", "These numbers aren't settled, and are only for information. With the Fermi level at the valence-band top, the formation energy came out at 0.77 eV or less at a charge of 0. A bound isn't a run's energy, but that of the next charge with a weakly bound carrier added.", "N₂ is taken as no richer than at 1000 K and 1 bar, and all else is at 0 K. With the Fermi level less than 0.87 eV above the valence-band top its energy is below zero, so it would form until it had pushed the Fermi level back.", "The level (+3/+2) lies inside r²SCAN's own valence band, and would leave the gap if it moved with that edge to HSE06's."]}, "run_times": {"this_property": ["Our DFT code, r²SCAN single point, 2 runs (20 atoms): 14 s (18 k-points) and 14 s (75 k-points) on 4 vCPUs (Intel Xeon 6975P-C).", "Our DFT code, r²SCAN single point with band energies, 2 runs (20 atoms, 75 k-points): 14 s (bands at 3 k-points) and 87 s (bands at 48 k-points) on 4 vCPUs (Intel Xeon).", "Our DFT code, HSE06 single point with band energies (20 atoms, 48 k-points, bands at 2 k-points): 4.2 min on 32 vCPUs (Intel Xeon).", "Our DFT code, r²SCAN single point with band energies (20 atoms, 48 k-points, bands at 4 k-points): 29 s on 4 vCPUs (Intel Xeon).", "Our DFT code, r²SCAN DFPT Γ-point phonons, permittivity and Born charges with their ground state (20 atoms, 75 k-points, further k-points of its own for the field's response): 6.2 min on 16 vCPUs (Intel Xeon).", "pydefect, finite-size charge corrections, 10 runs: 2 to 3 s each on 4 vCPUs (AMD EPYC), summing to 22 s.", "Our DFT code, r²SCAN+rVV10 single point, 4 runs (1 k-point): from 33 s (60 atoms) to 3.0 min (59 atoms, spin-polarised, charged cell) on 4 vCPUs (Intel Xeon), summing to 6.2 min.", "Our DFT code, r²SCAN+rVV10 single point with band energies (20 atoms, 48 k-points, bands at 4 k-points): 21 s on 4 vCPUs (Intel Xeon).", "Its runs, timed or not, include those on the perfect crystal, and any on an element, but not those behind its hull of competing phases."]}}